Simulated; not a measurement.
{"film": "amorphous In–Ga–Zn oxide (In:Ga:Zn = 3:1:1)", "defect": "an added O₂ molecule", "series": "O₂ molecules in amorphous In–Ga–Zn oxide (In:Ga:Zn = 3:1:1), from site to site", "method": "Plane-wave PAW DFT in our DFT code, at the one k-point (¼, ¼, ¼) and at the film's own fixed lattice. r²SCAN found the structures, with the middle of a smooth cutoff at 330 eV in the searches and then at 540 eV. HSE06, DD-PBE0 and HISS are single points at those structures, at 510 eV. DD-PBE0 has 1/ε∞ = 0.26 of exact exchange, by the film's calculated ε∞, and HISS is a double range-separated hybrid. An even number of electrons was relaxed without spin, and then tested for a lower magnetic state in r²SCAN, but not in the hybrids. \"HSE06, relaxed\" is no single point, but has each structure converged again in HSE06. At each charge DFT relaxed starting structures about the site. Where a first round of those gave a form of the wanted sort, with an even number of electrons, a learned potential proposed more. The lowest form of that sort was taken, which needn't be the lowest in the cell. Where hops were searched, it then settled, step by step, into any lower minimum that it reaches with its charge kept, either over less than 0.2 eV or, if that minimum is no hop away, by a way no higher than its lowest hop. The film wasn't annealed about it. The two added O stay bonded: as a molecule at 0, a superoxide at −1 and a peroxide at −2. Unlike other even forms, the molecule was relaxed with spin, as a triplet, and has to keep at least 1.4 of its spin of 2 on its own atoms. Two separate added O may lie lower, and so may the charge −4, as two oxide ions. The first starts lay within about 3.5 Å of the chosen O, and were followed wherever they relaxed to. No dispersion correction was added, which would lower a molecule's energy in the film. Its turning and rattling are treated as harmonic vibrations, which is crude in a wide void. A formation energy has the Fermi level at the same method's conduction edge, counts O from ½O₂ at rest, and has Kumagai and Oba's correction for a charge's images. A level (q/q′) is the Fermi level at which those charges' lowest forms tie. Unless they say otherwise, levels are counted from the same method's conduction edge in the perfect cell, with its atoms at rest, so a positive one is in the band. The valence edge is that cell's highest filled level, and a level under it means that the holes would rather be in the band. Two charges' forms may lie at different places, and what is calculated from both then includes the energy of that move. The edges are from a 2×2×2 mesh through Γ. Electrons that spread over more than a quarter of the atoms are the band's, and give no value. Atoms' charges and spins, lengths and harmonic wavenumbers are r²SCAN's, the last with all but the defect's own atoms held. A free energy adds the ideal gases, those atoms' modes and an O₂'s spin states, less the chosen O's three modes for each O of the film that those atoms include or replace, and no other change in the film's vibrations or edges. To see whether the glass itself had relaxed, each of r²SCAN's forms was undone and relaxed, which can miss a gain. A form one hop away wasn't, and may include one. It's the end of a hop that was recorded, and others may end lower. In, Ga and Zn count as bonded to O, F or N within 2.65, 2.35 and 2.5 Å, and to Cl within 0.35 more. Two anions are bonded within 2.1 Å, or 2.3 with Cl. A metal's count of O leaves out an added O₂. Its bond to O is broken or made if it passes that length by 0.15 Å on both sides. Coordinates are in Å from the middle of the defect's anions, or from the O that has most of a lone hole, as are a form's distances to the chosen site and to other forms. The film's change leaves out any atom that is added or taken out, with its bonds.", "film's_making": "The film is modelled by 8 cubic, periodic and stoichiometric cells of 168 atoms, with no surface and no hydrogen of their own. A learned potential cooled each from a melt, at 10 K/ps from 1,900 to 700 K, at no pressure. r²SCAN relaxed the cells to zero pressure, though a cube keeps a shear stress of about 1 GPa, and aged them: it put a vacancy (neutral, and +2) or a proton at each O, or a hydride beside each metal atom, relaxed, undid that and relaxed again, and kept any form that was over 0.04 eV lower with no O–O or metal–metal bond. A wider search can still find lower ones. A sputtered or ALD film isn't made so, and its structure may differ.", "known_errors": "At 30 sites of ten such defects in three compositions, r²SCAN's search was repeated with up to twice the starts and other random shakes. Of their 55 forms, 51 kept their energy within 0.05 eV. The other four differed by 0.3 to 0.5 eV (20 to 35% of r²SCAN's mean gap), two each way, so a search can miss a lower form. In cells four times as large, relaxed again in r²SCAN at the lower cutoff and with no new search, 55 formation energies moved by 0.13 eV, and 39 levels by 0.12 (root mean squares; both about 9% of that gap). Those of charged added O, of two holes and of two trapped electrons moved by up to 0.5. At the same structures, 16 r²SCAN levels differed in VASP by 0.04 eV, and 47 formation energies by 0.08 (root mean squares; 3 and 6% of that gap). From each method's conduction edge, 27 two-electron levels of added O, and of N, F or Cl in an O's place, lay on average 0.60 eV higher in r²SCAN than in the RPA with G₀W₀'s edge, and 0.42 higher in HSE06 (20 and 14% of G₀W₀'s gap). DD-PBE0's and HISS's differed from the RPA's by 2 and 4% of it (root mean squares).", "lab_check": "No energy or level of this defect in an amorphous film was compared with a measurement, so those and their trends with composition are unchecked. We found no sound measured energy of a peroxide of In, Ga or Zn. In crystals, the enthalpies of making Li₂O₂, SrO₂ and BaO₂ from their metals' oxides and O₂ were compared with measured ones, at 298 K and with r²SCAN's harmonic modes. HSE06's were too high by 0.29 eV for each added O (a root mean square; 49% of their size), which misses our bar of 0.2 eV, DD-PBE0's by 49%, HISS's by 41% and r²SCAN's by 27%. HSE06's changes between metals were off by 17% of the measured changes, within our bar of 50%. HSE06's gap of amorphous InGaZnO₄ is 21% under measured ones, and DD-PBE0's and HISS's are 8 to 9% over.", "cell": {"atoms": "In42 Ga14 Zn14 O98", "side_Å": 12.91, "film's_density_g/cm³": 6.27}, "site": "cell 2, site 113, an O that was chosen beside its cell's widest void", "cell's_gap_eV": {"r²SCAN": 1.07, "HSE06": 2.12, "DD-PBE0": 2.9, "HISS": 3.01, "HSE06, relaxed": 2.19}, "calculated_static_permittivity_in_the_correction": 13.9, "charges": [{"charge": "0", "starting_structures": "28, of which 1 shared their charge with a band, or had another spin on the molecule", "it_is": "a triplet O₂ molecule", "bonds": ["O–O at 1.213 Å"], "its_anions": [{"atom": "O", "its_metals_(and_how_many_O_each_has)": "none", "Bader_charge_e": -0.02, "spin": 0.96}, {"atom": "O", "its_metals_(and_how_many_O_each_has)": "none", "Bader_charge_e": -0.1, "spin": 0.87}], "from_the_chosen_site_Å": 2.63, "film's_change": {"furthest_move": "O by 0.09 Å"}, "its_own_atoms'_wavenumbers_cm⁻¹": [1515, 166, 140, 133, 99, 80], "formation_energy_eV": {"r²SCAN": 0.01, "HSE06": 0.39, "DD-PBE0": 0.38, "HISS": 0.32, "HSE06, relaxed": 0.37}, "to_add_for_a_free_energy_eV": {"against": "0.2 bar of O₂", "100 °C": 0.59, "250 °C": 0.81}}, {"charge": "−1", "starting_structures": "14", "it_is": "a superoxide ion", "bonds": ["O–O at 1.315 Å"], "its_anions": [{"atom": "O", "its_metals_(and_how_many_O_each_has)": "In at 2.32 Å (5 O), In at 2.33 Å (5 O)", "Bader_charge_e": -0.44, "spin": 0.43}, {"atom": "O", "its_metals_(and_how_many_O_each_has)": "In at 2.46 Å (5 O)", "Bader_charge_e": -0.35, "spin": 0.51}], "from_the_chosen_site_Å": 2.81, "film's_change": {"furthest_move": "O by 0.36 Å"}, "atoms_within_3.5_Å_xyz": "O 0.01 0.18 0.63; O -0.01 -0.18 -0.63; In -1.79 1.29 1.57; In 0.86 -2.43 -1.07; In 1.39 -0.04 2.51; O 2.46 -1.58 -0.07; O -0.71 2.85 0.54; O -3.12 -0.06 0.44; O -1.13 -2.40 -1.80; O -1.56 -2.32 1.60; O -0.77 0.06 3.15; O 1.23 -1.28 -2.96", "its_own_atoms'_wavenumbers_cm⁻¹": [1202, 408, 246, 200, 169, 127], "highest_filled_Kohn–Sham_level,_where_it's_over_the_valence_edge_and_lies_at_the_defect,_from_the_conduction_edge_eV": {"r²SCAN": -0.59, "HSE06": -1.69, "DD-PBE0": -2.49, "HISS": -2.75, "HSE06, relaxed": -1.52}, "formation_energy_eV": {"r²SCAN": -0.28, "HSE06": -0.04, "DD-PBE0": -0.4, "HISS": -0.59, "HSE06, relaxed": -0.09}, "of_which_the_images'_correction_in_r²SCAN_eV": 0.09, "to_add_for_a_free_energy_eV": {"against": "0.2 bar of O₂", "100 °C": 0.68}}, {"charge": "−2", "starting_structures": "40", "it_is": "a peroxide ion", "bonds": ["O–O at 1.483 Å"], "its_anions": [{"atom": "O", "its_metals_(and_how_many_O_each_has)": "In at 2.28 Å (5 O), In at 2.34 Å (5 O)", "Bader_charge_e": -0.74}, {"atom": "O", "its_metals_(and_how_many_O_each_has)": "In at 2.25 Å (5 O), In at 2.36 Å (5 O)", "Bader_charge_e": -0.67}], "from_the_chosen_site_Å": 3.09, "film's_change": {"furthest_move": "O by 0.96 Å", "move_over_0.5_Å": "1 O and 1 Zn", "bonds_broken": "1 Zn–O", "bonds_made": "1 In–O and 1 Zn–O"}, "its_own_atoms'_wavenumbers_cm⁻¹": [834, 444, 366, 304, 266, 240], "highest_filled_Kohn–Sham_level,_where_it's_over_the_valence_edge_and_lies_at_the_defect,_from_the_conduction_edge_eV": {"r²SCAN": -0.51, "HSE06": -1.57, "DD-PBE0": -2.37, "HSE06, relaxed": -1.46}, "formation_energy_eV": {"r²SCAN": -0.11, "HSE06": 0.06, "DD-PBE0": -0.63, "HISS": -0.88, "HSE06, relaxed": -0.03}, "of_which_the_images'_correction_in_r²SCAN_eV": 0.36, "to_add_for_a_free_energy_eV": {"against": "0.2 bar of O₂", "100 °C": 0.75}}], "between_the_charges'_forms_in_r²SCAN_Å": {"0 and −1": 0.6, "0 and −2": 1.2, "−1 and −2": 1.2}, "levels_from_the_conduction_edge_eV": {"(0/−2)": {"r²SCAN": -0.06, "HSE06": -0.16, "DD-PBE0": -0.5, "HISS": -0.6, "HSE06, relaxed": -0.2}, "(0/−1)": {"r²SCAN": -0.28, "HSE06": -0.43, "DD-PBE0": -0.77, "HISS": -0.92, "HSE06, relaxed": -0.45}, "(−1/−2)": {"r²SCAN": 0.17, "HSE06": 0.11, "DD-PBE0": -0.23, "HISS": -0.28, "HSE06, relaxed": 0.05}}, "correlation_energy_U,_the_second_electron's_level_less_the_first's_eV": {"r²SCAN": 0.46, "HSE06": 0.54, "DD-PBE0": 0.54, "HISS": 0.63, "HSE06, relaxed": 0.51}, "stablest_of_these_charges_at_the_conduction_edge,_before_any_hop": {"r²SCAN": "−1", "HSE06": "−1", "DD-PBE0": "−2", "HISS": "−2", "HSE06, relaxed": "−1"}, "those_methods_agree_on_it": false, "note_on_the_runs": "A run of rough relaxations has up to four, with the time of all and the steps of the longest.", "run_times": ["rough r²SCAN relaxations of a search, in our DFT code, 7 runs (170 atoms): 541 to 2,483 s each on 8 vCPUs (AMD EPYC, Intel Xeon).", "rough r²SCAN relaxations of a search, in our DFT code, 28 runs (168 to 170 atoms): 74 to 2,502 s each on 4 vCPUs (AMD EPYC, Intel Xeon).", "relaxations with a learned potential, and not DFT, 2 runs (170 atoms): 4 to 5 s each on one shared H100.", "r²SCAN relaxation and single point, in our DFT code (170 atoms): 618 s on 16 vCPUs (Intel Xeon).", "single points in HSE06, DD-PBE0, HISS, with the search for lower states, in our DFT code, 3 runs (170 atoms): 52 to 265 s each on one H100.", "HSE06 relaxation and single point, in our DFT code, 3 runs (170 atoms): 27 to 74 s each on one H100.", "r²SCAN force constants by finite differences, in our DFT code, 4 runs (168 to 170 atoms): 560 to 2,304 s each on 8 vCPUs (Intel Xeon).", "r²SCAN relaxation and single point, in our DFT code, 3 runs (168 to 170 atoms): 305 to 670 s each on 8 vCPUs (AMD EPYC, Intel Xeon).", "the molecule O₂ in each method, in our DFT code (2 atoms): 46 s on one H200.", "r²SCAN relaxation and single point, in our DFT code (168 atoms): 20 s on one H200.", "single points in HSE06, DD-PBE0, HISS, with the search for lower states, in our DFT code (168 atoms): 60 s on one H200.", "HSE06 relaxation and single point, in our DFT code (168 atoms): 28 s on one H200.", "single points in r²SCAN, HSE06, DD-PBE0, HISS, with the search for lower states, in our DFT code (168 atoms): 138 s on one H200.", "single points in HSE06, with the search for lower states, in our DFT code (168 atoms): 41 s on one H200."]}